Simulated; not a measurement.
{"material": "Na on 6H-SiC(000-1)", "family": "contacts to silicon carbide", "design": {"semiconductor": "6H-SiC", "face": "(000-1)", "contact": "Na"}, "name": "Na on 6H-SiC(000-1)", "semiconductor": "6H-SiC", "semiconductor_face": "(000-1)", "contact": "Na", "contact_structure": "bcc", "contact_space_group": "Im-3m", "spin": "none, so any magnetic order is left out", "terminating_element": null, "segregated_element": null, "method": "Periodic cells of alternating semiconductor and contact, each with two interfaces and its own orientation of the contact, which takes the strain. The learned potential PET-MAD chose each cell's endings and arrangement. Our DFT code then relaxed all but the semiconductor's middle in r²SCAN (PAW, 480 eV). A barrier joins r²SCAN's Fermi level to the bulk's HSE06 band edges through the electrostatic potential in that middle, with spin–orbit coupling in the valence edge. It is the named face's, and the interface energy is the mean of that face's and the opposite one's. The interface energy is against the bulk semiconductor and the strained contact, whose strain energy is the learned potential's, at the chemical potentials given, which are in the middle of any range that is left free, and against the pure element for any added atoms. That with no reservoir has each cell at the potentials that favour it least, of those that the two crystals allow. A relaxation has settled once its forces are under 0.12 eV/Å and the next step promises under 0.03 eV, or once they are under 0.35 eV/Å and two steps have gained under 0.03 eV.", "check_against_measurements": {"summary": "This method failed its comparison with measurements on such contacts. Against 8 published barriers of cleanly laid or reacted contacts on bare 6H-SiC, it was 0.39 eV off (root mean square), and 0.18 eV too high on average. Seven more, on oxygen-covered 3C-SiC, were 0.71 eV too low. Over all 15, the difference between two contacts was 0.51 eV off, which is worse than the 0.41 eV of predicting none, and had the right sign in only 12 of 23 pairs that differ by 0.2 eV or more. Most compounds, and interface energies, are unchecked. The calculated gaps are 0.11 to 0.14 eV under the measured ones in Hara's thesis (Kyoto University). So these values are this method's, and aren't known to be a real contact's.", "properties": {}}, "notes": ["on this polar face the barrier is rough, as the potential's slope in the semiconductor's middle is followed in a straight line to the face", "every interface is clean and at 0 K; the search lets the outer 3 to 4 Å of each crystal mix, which for a reactive metal can take up most or all of the contact, as that may be only 11 Å thick", "the search is short and can miss the lowest arrangement, and the barriers have no image lowering or band bending", "the k-mesh is shifted to leave out the zone's centre, so states at a band's very edge aren't sampled; a negative barrier means that the Fermi level lies in the band, and its size is rough", "VASP supplied the band edges' small steps from the k-mesh to the true extrema, and the spin–orbit shift", "the search could add or remove outer atoms, so the element that meets the contact needn't be the one that usually ends this face"], "caution": "Some of these results are doubtful; see the notes after them.", "electron_barrier_eV": 2.64, "hole_barrier_eV": 0.26, "hse06_band_gap_eV": 2.91, "interface_energy_J_per_m2": 2.11, "interface_energy_with_no_reservoir_J_per_m2": 2.22, "values_are": "means over the cells", "cells_without_a_result": 0, "barrier_standard_error_eV": 0.19, "barrier_standard_error_is": "from the 0.27 eV by which such a contact's cells usually scatter", "chemical_potentials_against_the_elements_eV": {"Si": -0.36, "C": -0.36, "Na": 0.0}, "cells": [{"contact_face": "(110)", "contact_strains_percent": [1.7, -4.1], "area_angstrom2": 73.8, "formula": "C81Na32Si82", "electron_barrier_eV": 2.65, "hole_barrier_eV": 0.26, "interface_energy_J_per_m2": 1.99, "rough_electron_barrier_at_the_opposite_face_eV": 1.38, "k_mesh": [4, 4, 1], "largest_force_eV_per_angstrom": 0.092, "relaxation_settled": true, "thickest_mixed_layer_angstrom": 0.0, "contact_atoms": 32, "contact_atoms_over_3.6_angstrom_from_the_semiconductors": 17, "structure_from_the_learned_potential": {"lattice_angstrom": [[6.153, 5.329, 0.0], [-4.615, 7.993, 0.0], [-0.591, -3.337, 37.93]], "species": ["Na", "Na", "Na", "Na", "Na", "Na", "Si", "Si", "Si", "Si", "Si", "Si", "Si", "Si", "Si", "Si", "C", "C", "C", "C", "C", "C", "C", "C", "C", "Si", "Si", "Si", "Si", "Si", "Si", "Si", "Si", "Si", "C", "C", "C", "C", "C", "C", "C", "C", "C", "Si", "Si", "Si", "Si", "Si", "Si", "Si", "Si", "Si", "C", "C", "C", "C", "C", "C", "C", "C", "C", "Si", "Si", "Si", "Si", "Si", "Si", "Si", "Si", "Si", "C", "C", "C", "C", "C", "C", "C", "C", "C", "Si", "Si", "Si", "Si", "Si", "Si", "Si", "Si", "Si", "C", "C", "C", "C", "C", "C", "C", "C", "C", "Si", "Si", "Si", "Si", "Si", "Si", "Si", "Si", "Si", "C", "C", "C", "C", "C", "C", "C", "C", "C", "Si", "Si", "Si", "Si", "Si", "Si", "Si", "Si", "Si", "C", "C", "C", "C", "C", "C", "C", "C", "C", "Si", "Si", "Si", "Si", "Si", "Si", "Si", "Si", "Si", "C", "C", "C", "C", "C", "C", "C", "C", "C", "Si", "Si", "Si", "Si", "Si", "Si", "Si", "Si", "Si", "C", "C", "C", "C", "C", "C", "C", "C", "C", "Na", "Na", "Na", "Na", "Na", "Na", "Na", "Na", "Na", "Na", "Na", "Na", "Na", "Na", "Na", "Na", "Na", "Na", "Na", "Na", "Na", "Na", "Na", "Na", "Na", "Na"], "cartesian_positions_angstrom": [[4.517, 6.727, -13.013], [1.29, 8.043, -13.026], [-2.71, 8.952, -12.998], [2.823, 4.114, -12.922], [-1.49, 5.91, -12.932], [1.333, 11.417, -12.924], [0.065, 3.536, -12.199], [-3.092, 7.098, -10.492], [4.609, 4.481, -10.46], [3.058, 7.087, -10.447], [-0.014, 7.103, -10.448], [1.558, 9.771, -10.437], [-1.51, 9.799, -10.447], [0.013, 1.868, -10.306], [-1.46, 4.368, -10.303], [1.444, 4.403, -10.285], [-1.546, 6.191, -9.816], [-3.065, 8.896, -9.818], [1.525, 11.559, -9.803], [0.008, 8.883, -9.803], [3.094, 8.867, -9.793], [4.627, 6.25, -9.793], [1.516, 6.203, -9.788], [3.059, 3.581, -9.796], [-0.002, 3.546, -9.51], [1.536, 11.551, -7.905], [0.004, 8.884, -7.904], [-1.54, 6.214, -7.894], [-3.07, 8.884, -7.896], [3.079, 8.878, -7.882], [1.53, 6.219, -7.879], [4.616, 6.226, -7.881], [3.076, 3.557, -7.884], [-0.0, 3.551, -7.704], [-1.537, 7.991, -7.284], [3.073, 10.66, -7.274], [-4.612, 7.998, -7.273], [0.001, 10.662, -7.279], [1.538, 7.997, -7.273], [3.078, 5.333, -7.266], [1.563, 2.651, -7.218], [-0.004, 5.354, -7.215], [4.593, 7.983, -7.208], [3.076, 10.659, -5.364], [-1.537, 7.993, -5.369], [0.003, 10.659, -5.368], [4.602, 7.987, -5.328], [-0.0, 5.344, -5.332], [1.538, 7.996, -5.363], [0.003, 0.001, -5.364], [1.554, 2.656, -5.333], [3.077, 5.33, -5.358], [1.539, 11.547, -4.732], [-3.073, 8.874, -4.722], [3.084, 3.555, -4.721], [3.07, 8.886, -4.719], [-1.544, 6.222, -4.722], [-0.001, 8.882, -4.732], [4.616, 6.21, -4.719], [0.002, 3.552, -4.721], [1.543, 6.223, -4.72], [1.538, 11.546, -2.831], [-3.077, 8.882, -2.831], [3.077, 3.553, -2.831], [3.077, 8.882, -2.831], [-1.538, 6.217, -2.831], [0.0, 8.882, -2.831], [4.615, 6.217, -2.831], [0.0, 3.553, -2.831], [1.538, 6.217, -2.831], [4.615, 4.441, -2.204], [0.0, 1.776, -2.204], [1.538, 4.441, -2.204], [1.538, 9.77, -2.204], [-3.077, 7.105, -2.204], [-1.538, 9.77, -2.204], [3.077, 7.105, -2.204], [-1.538, 4.441, -2.204], [0.0, 7.105, -2.204], [4.615, 4.441, -0.317], [0.0, 1.776, -0.317], [1.538, 4.441, -0.317], [1.538, 9.77, -0.317], [-3.077, 7.105, -0.317], [-1.538, 9.77, -0.317], [3.077, 7.105, -0.317], [-1.538, 4.441, -0.317], [0.0, 7.105, -0.317], [3.077, 10.658, 0.307], [-1.538, 7.993, 0.307], [0.0, 10.658, 0.307], [4.615, 7.993, 0.307], [0.0, 5.329, 0.307], [1.538, 7.993, 0.307], [0.0, 0.0, 0.307], [1.538, 2.664, 0.307], [3.077, 5.329, 0.307], [3.077, 10.658, 2.2], [-1.538, 7.993, 2.2], [0.0, 10.658, 2.2], [4.615, 7.993, 2.2], [0.0, 5.329, 2.2], [1.538, 7.993, 2.2], [0.0, 0.0, 2.2], [1.538, 2.664, 2.2], [3.077, 5.329, 2.2], [4.615, 4.441, 2.831], [0.0, 1.776, 2.831], [1.538, 4.441, 2.831], [1.538, 9.77, 2.831], [-3.077, 7.105, 2.831], [-1.538, 9.77, 2.831], [3.077, 7.105, 2.831], [-1.538, 4.441, 2.831], [0.0, 7.105, 2.831], [4.615, 4.437, 4.736], [-0.001, 1.774, 4.736], [1.539, 4.439, 4.736], [1.538, 9.768, 4.737], [-3.076, 7.102, 4.736], [-1.538, 9.767, 4.736], [3.076, 7.103, 4.736], [-1.538, 4.437, 4.736], [0.0, 7.103, 4.736], [1.538, 11.544, 5.346], [-3.078, 8.88, 5.343], [3.076, 3.55, 5.346], [3.076, 8.878, 5.345], [-1.537, 6.213, 5.343], [-0.0, 8.879, 5.345], [4.613, 6.213, 5.343], [0.001, 3.55, 5.346], [1.538, 6.214, 5.346], [4.614, 6.213, 7.264], [-3.078, 8.879, 7.264], [-1.54, 6.211, 7.267], [0.002, 3.548, 7.269], [3.078, 3.549, 7.272], [1.538, 6.213, 7.272], [3.076, 8.876, 7.272], [1.538, 11.542, 7.272], [-0.002, 8.877, 7.272], [-1.545, 7.986, 7.836], [1.538, 7.986, 7.839], [-0.001, 0.002, 7.838], [-1.533, 2.657, 7.839], [-0.002, 10.655, 7.841], [-3.076, 5.325, 7.84], [-0.001, 5.324, 7.849], [3.077, 5.325, 7.851], [1.539, 2.66, 7.851], [-1.545, 7.984, 9.798], [-1.534, 2.659, 9.798], [-0.002, 0.001, 9.798], [1.544, 2.66, 9.816], [-0.002, 5.329, 9.816], [3.065, 10.648, 9.816], [1.539, 8.003, 9.817], [3.078, 5.326, 9.818], [0.011, 10.647, 9.819], [-0.008, 8.872, 10.326], [3.085, 8.874, 10.331], [1.538, 11.552, 10.331], [-3.076, 8.875, 10.387], [-1.54, 6.215, 10.383], [-0.001, 3.55, 10.388], [1.539, 6.217, 10.386], [4.616, 6.214, 10.389], [3.079, 3.548, 10.39], [-1.411, 9.743, 12.153], [-1.664, 4.466, 12.145], [0.066, 7.214, 12.148], [3.041, 7.212, 12.154], [0.015, 1.767, 12.158], [-3.139, 6.996, 12.148], [4.662, 4.336, 12.162], [1.526, 4.449, 12.162], [1.572, 9.775, 15.3], [5.663, 5.357, 15.798], [-0.949, 3.557, 15.715], [-1.525, 7.119, 15.657], [2.61, 2.71, 15.867], [2.079, 6.216, 15.728], [-3.074, 5.785, 18.617], [0.938, 1.316, 18.902], [0.56, 4.95, 18.729], [-0.004, 8.547, 18.585], [4.187, 4.139, 18.962], [3.546, 7.616, 18.684], [-1.454, 7.13, 21.695], [2.493, 2.687, 21.714], [2.161, 6.271, 21.777], [1.469, 9.818, 21.687], [5.707, 5.446, 22.483], [-1.073, 3.646, 21.614]]}, "structure_relaxed_in_r2scan": {"lattice_angstrom": [[6.153, 5.329, 0.0], [-4.615, 7.993, 0.0], [-0.578, -3.354, 37.831]], "species": ["Na", "Na", "Na", "Na", "Na", "Na", "Si", "Si", "Si", "Si", "Si", "Si", "Si", "Si", "Si", "Si", "C", "C", "C", "C", "C", "C", "C", "C", "C", "Si", "Si", "Si", "Si", "Si", "Si", "Si", "Si", "Si", "C", "C", "C", "C", "C", "C", "C", "C", "C", "Si", "Si", "Si", "Si", "Si", "Si", "Si", "Si", "Si", "C", "C", "C", "C", "C", "C", "C", "C", "C", "Si", "Si", "Si", "Si", "Si", "Si", "Si", "Si", "Si", "C", "C", "C", "C", "C", "C", "C", "C", "C", "Si", "Si", "Si", "Si", "Si", "Si", "Si", "Si", "Si", "C", "C", "C", "C", "C", "C", "C", "C", "C", "Si", "Si", "Si", "Si", "Si", "Si", "Si", "Si", "Si", "C", "C", "C", "C", "C", "C", "C", "C", "C", "Si", "Si", "Si", "Si", "Si", "Si", "Si", "Si", "Si", "C", "C", "C", "C", "C", "C", "C", "C", "C", "Si", "Si", "Si", "Si", "Si", "Si", "Si", "Si", "Si", "C", "C", "C", "C", "C", "C", "C", "C", "C", "Si", "Si", "Si", "Si", "Si", "Si", "Si", "Si", "Si", "C", "C", "C", "C", "C", "C", "C", "C", "C", "Na", "Na", "Na", "Na", "Na", "Na", "Na", "Na", "Na", "Na", "Na", "Na", "Na", "Na", "Na", "Na", "Na", "Na", "Na", "Na", "Na", "Na", "Na", "Na", "Na", "Na"], "cartesian_positions_angstrom": [[4.53, 6.675, -12.938], [1.285, 8.028, -12.941], [-2.741, 8.92, -12.922], [2.845, 4.015, -12.851], [-1.486, 5.92, -12.862], [1.375, 11.401, -12.869], [0.058, 3.544, -12.189], [-3.095, 7.1, -10.496], [4.612, 4.488, -10.471], [3.049, 7.087, -10.453], [-0.018, 7.101, -10.451], [1.564, 9.777, -10.432], [-1.503, 9.8, -10.446], [0.008, 1.869, -10.321], [-1.467, 4.372, -10.311], [1.444, 4.406, -10.296], [-1.548, 6.192, -9.82], [-3.064, 8.9, -9.832], [1.522, 11.56, -9.814], [0.017, 8.883, -9.807], [3.094, 8.866, -9.794], [4.622, 6.252, -9.796], [1.51, 6.202, -9.785], [3.061, 3.581, -9.805], [-0.004, 3.549, -9.514], [1.535, 11.552, -7.911], [0.006, 8.884, -7.906], [-1.539, 6.211, -7.897], [-3.07, 8.888, -7.902], [3.083, 8.877, -7.88], [1.53, 6.217, -7.878], [4.614, 6.229, -7.884], [3.075, 3.557, -7.888], [-0.001, 3.552, -7.71], [-1.538, 7.992, -7.287], [3.073, 10.66, -7.273], [-4.612, 7.999, -7.276], [0.0, 10.662, -7.279], [1.539, 7.996, -7.271], [3.078, 5.333, -7.266], [1.56, 2.654, -7.219], [-0.005, 5.351, -7.213], [4.597, 7.985, -7.204], [3.075, 10.661, -5.363], [-1.539, 7.993, -5.368], [0.001, 10.66, -5.367], [4.602, 7.987, -5.327], [-0.002, 5.344, -5.331], [1.538, 7.996, -5.361], [0.002, 0.001, -5.364], [1.552, 2.656, -5.335], [3.078, 5.329, -5.357], [1.538, 11.547, -4.735], [-3.075, 8.875, -4.726], [3.083, 3.555, -4.724], [3.07, 8.887, -4.722], [-1.544, 6.222, -4.724], [-0.001, 8.883, -4.737], [4.616, 6.211, -4.722], [0.002, 3.553, -4.723], [1.544, 6.222, -4.723], [1.538, 11.546, -2.831], [-3.077, 8.882, -2.831], [3.077, 3.553, -2.831], [3.077, 8.882, -2.831], [-1.538, 6.217, -2.831], [0.0, 8.882, -2.831], [4.615, 6.217, -2.831], [0.0, 3.553, -2.831], [1.538, 6.217, -2.831], [4.615, 4.441, -2.204], [0.0, 1.776, -2.204], [1.538, 4.441, -2.204], [1.538, 9.77, -2.204], [-3.077, 7.105, -2.204], [-1.538, 9.77, -2.204], [3.077, 7.105, -2.204], [-1.538, 4.441, -2.204], [0.0, 7.105, -2.204], [4.615, 4.441, -0.317], [0.0, 1.776, -0.317], [1.538, 4.441, -0.317], [1.538, 9.77, -0.317], [-3.077, 7.105, -0.317], [-1.538, 9.77, -0.317], [3.077, 7.105, -0.317], [-1.538, 4.441, -0.317], [0.0, 7.105, -0.317], [3.077, 10.658, 0.307], [-1.538, 7.993, 0.307], [0.0, 10.658, 0.307], [4.615, 7.993, 0.307], [0.0, 5.329, 0.307], [1.538, 7.993, 0.307], [0.0, 0.0, 0.307], [1.538, 2.664, 0.307], [3.077, 5.329, 0.307], [3.077, 10.658, 2.2], [-1.538, 7.993, 2.2], [0.0, 10.658, 2.2], [4.615, 7.993, 2.2], [0.0, 5.329, 2.2], [1.538, 7.993, 2.2], [0.0, 0.0, 2.2], [1.538, 2.664, 2.2], [3.077, 5.329, 2.2], [4.615, 4.441, 2.831], [0.0, 1.776, 2.831], [1.538, 4.441, 2.831], [1.538, 9.77, 2.831], [-3.077, 7.105, 2.831], [-1.538, 9.77, 2.831], [3.077, 7.105, 2.831], [-1.538, 4.441, 2.831], [0.0, 7.105, 2.831], [4.615, 4.44, 4.729], [-0.001, 1.777, 4.728], [1.538, 4.44, 4.729], [1.539, 9.77, 4.729], [-3.076, 7.105, 4.729], [-1.538, 9.77, 4.729], [3.076, 7.104, 4.729], [-1.538, 4.44, 4.729], [0.001, 7.105, 4.729], [1.539, 11.546, 5.346], [-3.077, 8.882, 5.345], [3.077, 3.552, 5.349], [3.077, 8.88, 5.346], [-1.537, 6.216, 5.345], [0.001, 8.881, 5.346], [4.614, 6.216, 5.346], [0.001, 3.552, 5.348], [1.538, 6.216, 5.348], [4.613, 6.216, 7.252], [-3.078, 8.885, 7.251], [-1.536, 6.215, 7.252], [0.004, 3.553, 7.256], [3.074, 3.554, 7.259], [1.538, 6.213, 7.257], [3.079, 8.88, 7.256], [1.539, 11.548, 7.255], [-0.002, 8.88, 7.256], [-1.542, 7.991, 7.84], [1.539, 7.99, 7.839], [-0.0, 0.004, 7.842], [-1.534, 2.662, 7.843], [-0.0, 10.658, 7.841], [-3.075, 5.329, 7.84], [0.0, 5.328, 7.854], [3.078, 5.329, 7.856], [1.539, 2.664, 7.856], [-1.553, 7.982, 9.777], [-1.526, 2.656, 9.781], [-0.002, 0.008, 9.78], [1.543, 2.661, 9.795], [-0.002, 5.329, 9.792], [3.066, 10.65, 9.786], [1.539, 7.998, 9.787], [3.078, 5.327, 9.796], [0.007, 10.65, 9.791], [-0.008, 8.873, 10.3], [3.083, 8.876, 10.304], [1.537, 11.552, 10.308], [-3.077, 8.878, 10.375], [-1.543, 6.215, 10.371], [0.0, 3.553, 10.376], [1.539, 6.219, 10.375], [4.616, 6.216, 10.378], [3.079, 3.549, 10.377], [-1.428, 9.741, 12.13], [-1.653, 4.461, 12.121], [0.055, 7.198, 12.126], [3.044, 7.199, 12.127], [0.016, 1.768, 12.147], [-3.138, 7.006, 12.127], [4.654, 4.346, 12.136], [1.525, 4.446, 12.145], [1.576, 9.786, 15.166], [5.662, 5.342, 15.74], [-0.96, 3.567, 15.65], [-1.522, 7.123, 15.568], [2.612, 2.693, 15.819], [2.073, 6.23, 15.646], [-3.066, 5.784, 18.561], [0.928, 1.308, 18.9], [0.567, 4.947, 18.707], [-0.011, 8.55, 18.534], [4.199, 4.139, 18.961], [3.545, 7.616, 18.662], [-1.446, 7.121, 21.679], [2.473, 2.695, 21.711], [2.16, 6.272, 21.768], [1.467, 9.834, 21.623], [5.712, 5.457, 22.496], [-1.077, 3.641, 21.612]]}}, {"contact_face": "(110)", "contact_strains_percent": [3.0, 1.0], "area_angstrom2": 65.6, "formula": "C64Na25Si68", "electron_barrier_eV": 2.63, "hole_barrier_eV": 0.27, "interface_energy_J_per_m2": 2.23, "rough_electron_barrier_at_the_opposite_face_eV": 1.32, "k_mesh": [4, 4, 1], "largest_force_eV_per_angstrom": 0.062, "relaxation_settled": true, "thickest_mixed_layer_angstrom": 0.2, "contact_atoms": 25, "contact_atoms_over_3.6_angstrom_from_the_semiconductors": 12, "structure_from_the_learned_potential": {"lattice_angstrom": [[-3.077, 5.329, 0.0], [-7.692, -7.993, 0.0], [1.364, -1.252, 34.833]], "species": ["Na", "Na", "Na", "Na", "Na", "Na", "Na", "Na", "Na", "Na", "Si", "Si", "Si", "Si", "Si", "Si", "Si", "Si", "Si", "C", "C", "C", "C", "C", "C", "C", "C", "Si", "Si", "Si", "Si", "Si", "Si", "Si", "Si", "C", "C", "C", "C", "C", "C", "C", "C", "Si", "Si", "Si", "Si", "Si", "Si", "Si", "Si", "C", "C", "C", "C", "C", "C", "C", "C", "Si", "Si", "Si", "Si", "Si", "Si", "Si", "Si", "C", "C", "C", "C", "C", "C", "C", "C", "Si", "Si", "Si", "Si", "Si", "Si", "Si", "Si", "C", "C", "C", "C", "C", "C", "C", "C", "Si", "Si", "Si", "Si", "Si", "Si", "Si", "Si", "C", "C", "C", "C", "C", "C", "C", "C", "Si", "Si", "Si", "Si", "Si", "Si", "Si", "Si", "C", "C", "C", "C", "C", "C", "C", "C", "Si", "Si", "Si", "Si", "Si", "Si", "Si", "Si", "C", "C", "C", "C", "C", "C", "C", "C", "Na", "Si", "Si", "Si", "Na", "Na", "Na", "Na", "Na", "Na", "Na", "Na", "Na", "Na", "Na", "Na", "Na", "Na"], "cartesian_positions_angstrom": [[-4.601, 2.704, -16.186], [-4.799, -0.967, -16.27], [-8.258, -2.99, -16.201], [-4.817, -4.541, -15.9], [-1.289, 1.062, -15.475], [-2.56, 3.876, -13.14], [-6.666, -2.054, -12.962], [-3.18, -1.803, -12.95], [-4.694, 0.842, -12.942], [-6.543, -5.522, -12.937], [-1.544, 0.9, -12.264], [-4.633, -0.894, -10.483], [-9.205, -3.536, -10.456], [-6.126, 1.796, -10.438], [-6.146, -3.582, -10.439], [-7.718, -0.862, -10.437], [-1.54, -0.797, -10.333], [-2.998, 1.735, -10.332], [-7.795, -6.274, -10.306], [-3.072, 3.559, -9.828], [-6.175, -1.784, -9.816], [-3.071, -1.746, -9.804], [-4.589, 0.886, -9.804], [-7.704, -4.468, -9.797], [-9.262, -1.77, -9.796], [-4.592, -4.423, -9.792], [-1.553, 0.882, -9.528], [-6.156, -1.777, -7.91], [-3.08, -1.768, -7.889], [-4.61, 0.884, -7.889], [-4.609, -4.436, -7.897], [-3.072, 3.557, -7.882], [-7.691, -4.443, -7.885], [-9.233, -1.773, -7.885], [-1.544, 0.886, -7.717], [-4.614, 2.666, -7.272], [-4.615, -2.661, -7.28], [-7.692, -2.664, -7.279], [-6.151, -0.0, -7.28], [-6.15, -5.326, -7.269], [-9.231, -5.306, -7.222], [-10.75, -2.675, -7.221], [-3.098, -0.011, -7.214], [-7.687, -2.661, -5.365], [-6.154, -0.0, -5.368], [-4.615, 2.665, -5.359], [-6.151, -5.327, -5.362], [-4.616, -2.664, -5.368], [-3.09, -0.007, -5.331], [-9.228, -5.314, -5.332], [0.014, -0.006, -5.332], [-9.223, -1.774, -4.722], [-4.614, -4.44, -4.732], [-3.078, -1.783, -4.722], [-7.686, -4.436, -4.722], [-6.151, -1.775, -4.732], [-4.622, 0.891, -4.722], [-3.08, 3.55, -4.712], [-1.538, 0.889, -4.723], [-9.23, -1.776, -2.831], [-4.615, -4.441, -2.831], [-3.077, -1.776, -2.831], [-7.692, -4.441, -2.831], [-6.153, -1.776, -2.831], [-4.615, 0.888, -2.831], [-3.077, 3.553, -2.831], [-1.538, 0.888, -2.831], [-7.692, -6.217, -2.204], [-6.153, -3.553, -2.204], [-4.615, -0.888, -2.204], [-9.23, -3.553, -2.204], [-7.692, -0.888, -2.204], [-6.153, 1.776, -2.204], [-1.538, -0.888, -2.204], [-3.077, 1.776, -2.204], [-7.692, -6.217, -0.317], [-6.153, -3.553, -0.317], [-4.615, -0.888, -0.317], [-9.23, -3.553, -0.317], [-7.692, -0.888, -0.317], [-6.153, 1.776, -0.317], [-1.538, -0.888, -0.317], [-3.077, 1.776, -0.317], [-7.692, -2.664, 0.307], [-6.153, 0.0, 0.307], [-4.615, 2.664, 0.307], [-6.153, -5.329, 0.307], [-4.615, -2.664, 0.307], [-3.077, 0.0, 0.307], [-9.23, -5.329, 0.307], [0.0, 0.0, 0.307], [-7.692, -2.664, 2.2], [-6.153, 0.0, 2.2], [-4.615, 2.664, 2.2], [-6.153, -5.329, 2.2], [-4.615, -2.664, 2.2], [-3.077, 0.0, 2.2], [-9.23, -5.329, 2.2], [0.0, 0.0, 2.2], [-7.692, -6.217, 2.831], [-6.153, -3.553, 2.831], [-4.615, -0.888, 2.831], [-9.23, -3.553, 2.831], [-7.692, -0.888, 2.831], [-6.153, 1.776, 2.831], [-1.538, -0.888, 2.831], [-3.077, 1.776, 2.831], [-7.689, -6.219, 4.746], [-6.161, -3.56, 4.748], [-4.622, -0.894, 4.73], [-9.227, -3.554, 4.743], [-7.7, -0.895, 4.75], [-6.151, 1.778, 4.732], [-1.53, -0.891, 4.738], [-3.072, 1.782, 4.737], [-9.232, -1.782, 5.336], [-4.603, -4.435, 5.364], [-3.089, -1.772, 5.333], [-7.694, -4.445, 5.334], [-6.149, -1.778, 5.362], [-4.617, 0.875, 5.326], [-3.072, 3.552, 5.325], [-1.545, 0.881, 5.342], [-4.612, 0.926, 7.24], [-3.043, -1.789, 7.251], [-4.643, -4.46, 7.296], [-1.504, 0.906, 7.281], [-6.197, -1.808, 7.303], [-7.697, -4.455, 7.325], [-9.24, -1.781, 7.33], [-3.072, 3.552, 7.31], [-4.618, 2.663, 7.724], [-6.157, -5.335, 7.791], [-7.698, -2.676, 7.829], [-3.086, 0.002, 7.857], [-9.237, -5.335, 7.853], [-0.008, -0.008, 7.854], [-6.14, -0.003, 7.876], [-4.604, -2.656, 7.902], [-9.177, -3.538, 9.611], [-5.785, -0.138, 9.725], [-3.368, -0.095, 9.728], [-4.534, -2.258, 9.76], [-0.739, 1.344, 9.867], [-5.654, -4.945, 10.051], [-4.434, 2.849, 10.064], [-6.919, -2.099, 11.558], [-6.578, 1.157, 12.253], [-3.65, -1.095, 12.42], [-2.738, 1.831, 12.922], [-10.278, -2.848, 13.188], [-7.071, -4.867, 13.458], [-9.01, -5.409, 16.167], [-1.6, -1.078, 15.753], [-5.02, 0.537, 15.596], [-5.102, -3.028, 15.551], [-8.497, -1.638, 16.061]]}, "structure_relaxed_in_r2scan": {"lattice_angstrom": [[-3.077, 5.329, 0.0], [-7.692, -7.993, 0.0], [1.366, -1.26, 34.479]], "species": ["Na", "Na", "Na", "Na", "Na", "Na", "Na", "Na", "Na", "Na", "Si", "Si", "Si", "Si", "Si", "Si", "Si", "Si", "Si", "C", "C", "C", "C", "C", "C", "C", "C", "Si", "Si", "Si", "Si", "Si", "Si", "Si", "Si", "C", "C", "C", "C", "C", "C", "C", "C", "Si", "Si", "Si", "Si", "Si", "Si", "Si", "Si", "C", "C", "C", "C", "C", "C", "C", "C", "Si", "Si", "Si", "Si", "Si", "Si", "Si", "Si", "C", "C", "C", "C", "C", "C", "C", "C", "Si", "Si", "Si", "Si", "Si", "Si", "Si", "Si", "C", "C", "C", "C", "C", "C", "C", "C", "Si", "Si", "Si", "Si", "Si", "Si", "Si", "Si", "C", "C", "C", "C", "C", "C", "C", "C", "Si", "Si", "Si", "Si", "Si", "Si", "Si", "Si", "C", "C", "C", "C", "C", "C", "C", "C", "Si", "Si", "Si", "Si", "Si", "Si", "Si", "Si", "C", "C", "C", "C", "C", "C", "C", "C", "Na", "Si", "Si", "Si", "Na", "Na", "Na", "Na", "Na", "Na", "Na", "Na", "Na", "Na", "Na", "Na", "Na", "Na"], "cartesian_positions_angstrom": [[-4.623, 2.67, -16.098], [-4.777, -0.966, -16.148], [-8.221, -2.962, -16.053], [-4.735, -4.491, -15.708], [-1.31, 1.019, -15.378], [-2.575, 3.854, -13.069], [-6.566, -2.008, -12.859], [-3.152, -1.8, -12.879], [-4.66, 0.843, -12.876], [-6.52, -5.526, -12.878], [-1.527, 0.9, -12.26], [-4.628, -0.895, -10.505], [-9.201, -3.534, -10.466], [-6.112, 1.802, -10.443], [-6.146, -3.594, -10.449], [-7.728, -0.86, -10.439], [-1.538, -0.796, -10.343], [-2.998, 1.734, -10.344], [-7.792, -6.273, -10.313], [-3.07, 3.559, -9.839], [-6.181, -1.79, -9.851], [-3.068, -1.746, -9.81], [-4.586, 0.882, -9.81], [-7.7, -4.468, -9.796], [-9.261, -1.768, -9.792], [-4.581, -4.42, -9.804], [-1.551, 0.883, -9.532], [-6.159, -1.778, -7.928], [-3.075, -1.765, -7.896], [-4.605, 0.885, -7.896], [-4.605, -4.434, -7.904], [-3.074, 3.555, -7.888], [-7.695, -4.445, -7.887], [-9.237, -1.775, -7.884], [-1.544, 0.886, -7.726], [-4.614, 2.666, -7.269], [-4.615, -2.657, -7.287], [-7.69, -2.662, -7.282], [-6.148, -0.002, -7.287], [-6.147, -5.324, -7.27], [-9.232, -5.308, -7.221], [-10.753, -2.675, -7.22], [-3.094, -0.009, -7.214], [-7.688, -2.662, -5.367], [-6.152, -0.001, -5.372], [-4.616, 2.664, -5.36], [-6.151, -5.326, -5.364], [-4.616, -2.662, -5.372], [-3.09, -0.007, -5.334], [-9.231, -5.315, -5.334], [0.011, -0.007, -5.334], [-9.224, -1.774, -4.726], [-4.614, -4.44, -4.738], [-3.079, -1.783, -4.724], [-7.687, -4.436, -4.726], [-6.153, -1.775, -4.736], [-4.622, 0.89, -4.724], [-3.082, 3.55, -4.713], [-1.539, 0.888, -4.724], [-9.23, -1.776, -2.831], [-4.615, -4.441, -2.831], [-3.077, -1.776, -2.831], [-7.692, -4.441, -2.831], [-6.153, -1.776, -2.831], [-4.615, 0.888, -2.831], [-3.077, 3.553, -2.831], [-1.538, 0.888, -2.831], [-7.692, -6.217, -2.204], [-6.153, -3.553, -2.204], [-4.615, -0.888, -2.204], [-9.23, -3.553, -2.204], [-7.692, -0.888, -2.204], [-6.153, 1.776, -2.204], [-1.538, -0.888, -2.204], [-3.077, 1.776, -2.204], [-7.692, -6.217, -0.317], [-6.153, -3.553, -0.317], [-4.615, -0.888, -0.317], [-9.23, -3.553, -0.317], [-7.692, -0.888, -0.317], [-6.153, 1.776, -0.317], [-1.538, -0.888, -0.317], [-3.077, 1.776, -0.317], [-7.692, -2.664, 0.307], [-6.153, 0.0, 0.307], [-4.615, 2.664, 0.307], [-6.153, -5.329, 0.307], [-4.615, -2.664, 0.307], [-3.077, 0.0, 0.307], [-9.23, -5.329, 0.307], [0.0, 0.0, 0.307], [-7.692, -2.664, 2.2], [-6.153, 0.0, 2.2], [-4.615, 2.664, 2.2], [-6.153, -5.329, 2.2], [-4.615, -2.664, 2.2], [-3.077, 0.0, 2.2], [-9.23, -5.329, 2.2], [0.0, 0.0, 2.2], [-7.692, -6.217, 2.831], [-6.153, -3.553, 2.831], [-4.615, -0.888, 2.831], [-9.23, -3.553, 2.831], [-7.692, -0.888, 2.831], [-6.153, 1.776, 2.831], [-1.538, -0.888, 2.831], [-3.077, 1.776, 2.831], [-7.696, -6.222, 4.738], [-6.157, -3.556, 4.739], [-4.623, -0.893, 4.717], [-9.233, -3.556, 4.738], [-7.695, -0.89, 4.742], [-6.155, 1.776, 4.721], [-1.538, -0.888, 4.727], [-3.075, 1.775, 4.725], [-9.232, -1.781, 5.341], [-4.605, -4.433, 5.365], [-3.087, -1.774, 5.33], [-7.696, -4.443, 5.338], [-6.149, -1.776, 5.359], [-4.618, 0.879, 5.323], [-3.082, 3.548, 5.337], [-1.545, 0.882, 5.343], [-4.619, 0.894, 7.21], [-3.073, -1.78, 7.221], [-4.639, -4.456, 7.28], [-1.519, 0.895, 7.258], [-6.19, -1.799, 7.274], [-7.7, -4.462, 7.295], [-9.25, -1.78, 7.306], [-3.068, 3.553, 7.283], [-4.635, 2.65, 7.722], [-6.163, -5.339, 7.79], [-7.703, -2.677, 7.797], [-3.083, 0.002, 7.832], [-9.243, -5.343, 7.849], [-0.017, -0.015, 7.857], [-6.143, -0.002, 7.872], [-4.61, -2.653, 7.894], [-9.165, -3.538, 9.588], [-5.76, -0.011, 9.72], [-3.349, -0.069, 9.703], [-4.418, -2.271, 9.744], [-0.618, 1.402, 9.817], [-5.653, -4.905, 10.044], [-4.348, 2.954, 10.064], [-6.946, -2.094, 11.497], [-6.603, 1.12, 12.324], [-3.708, -1.129, 12.417], [-2.595, 1.731, 12.734], [-10.242, -2.861, 13.109], [-7.03, -4.827, 13.427], [-9.042, -5.407, 15.986], [-1.617, -1.066, 15.61], [-5.032, 0.578, 15.528], [-5.133, -2.961, 15.501], [-8.466, -1.574, 15.94]]}}], "notes_on_the_results": {"notes": ["at hole barriers under 0.48 eV the Fermi level is inside r²SCAN's own valence band, whose holes may hold the barrier up", "the search could add or remove atoms at the chemical potentials given, as if from a reservoir, and the interface energy includes what that gained; had the two crystals been their only source, with pure elements left over, the same cells would give 2.22 J/m², or less if those elements reacted in turn"]}, "run_times": ["structure search with the learned potential PET-MAD, 3 runs (143 to 195 atoms): 530 to 874 s each on 16 vCPUs (AMD EPYC, Intel Xeon).", "r²SCAN relaxation in our DFT code, 2 runs (157 to 195 atoms): 93 to 130 s each on 16 vCPUs (AMD EPYC, Intel Xeon).", "r²SCAN single point in our DFT code (195 atoms): 1,048 s on 16 vCPUs (Intel Xeon).", "r²SCAN single point in our DFT code (157 atoms): 313 s on 16 vCPUs (Intel Xeon)."]}